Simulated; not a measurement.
{"formula": "Ac4Ni3FeO12", "space_group": "P-1", "property": "orbital make-up of the electronic states", "method": {"name": "r²SCAN+U (U = 2.4 eV on Ni and 2.5 eV on Fe), with Löwdin's projections of the states", "program": "our DFT code", "known_error": "In our tests on eleven compounds of Cr to Ni, VASP's U, which acts on other orbitals than our DFT code's, gave the d states 1 to 9 points more of the valence edge, in one made the lowest empty state another band's, and moved the d states' centre up by up to 0.4 eV and the anion's p down by up to 0.6 in the five where those were compared, while another choice of orbitals often changes a share by 10 to 60% of itself."}, "notes": ["Our DFT code projects the states on free atoms' orbitals, made orthogonal by Löwdin's method, and our own script averages over energy, so counts and shares are approximate.", "A shell's centre is the mean energy of the middle 80% of its filled states, over all its element's atoms, and its marks are the means around their 10% and 90% points. Its count includes its share of the bonds, so a formally empty shell has one too.", "What a shell has below the lowest energy that is counted, as in the 2s bands of N, O and F, is left out, so its count can be short.", "Energies are from the Fermi level, and states are counted down to −12 eV. A shell may have gaps between its marks, so its centre is a mean and needn't be a level. Weight in a distant band can pull a mark far out, and the centre too.", "The U lowers the filled states of the shell that it acts on and raises the empty ones, so these figures depend on its size.", "Densities of states are of both spins, and are converged to about 5%, except beside narrow peaks and in dips. Those at the Fermi level are averaged over about 0.1 eV, so beside a steep edge they take in its tail.", "The rest of the states lies in shells that aren't named, such as most elements' outer s, or in no orbital, as between the atoms. Most metals' empty p shells aren't projected on, so their neighbours' counts and shares take in part of that weight.", "The d shell of Ac is wide enough to take in part of the neighbours' states, so its weight in the filled states and at the Fermi level can be too high.", "The f shell of Ac is empty in the free atom, so its count is mixed in from other states, and its weight in the filled states and at the Fermi level depends much on the projection.", "The values leave out spin–orbit coupling.", "The remaining notes are on the crystal's structure and ground state.", "r²SCAN+U can choose the wrong magnetic order, or give one to a crystal that really has none."], "caution": "The crystal's structure or ground state is in some doubt; see the notes after the results.", "values": {"filled_shells": {"Ni 3d": {"electrons_per_atom": 8.0, "centre_eV": -3.81, "lower_mark_eV": -5.8, "upper_mark_eV": -1.4}, "Fe 3d": {"electrons_per_atom": 5.6, "centre_eV": -6.39, "lower_mark_eV": -7.5, "upper_mark_eV": -2.7}, "Ac 6d": {"electrons_per_atom": 1.0, "centre_eV": -3.35, "lower_mark_eV": -5.5, "upper_mark_eV": -1.6}, "Ac 5f": {"electrons_per_atom": 0.4, "centre_eV": -3.05, "lower_mark_eV": -5.9, "upper_mark_eV": -1.3}, "O 2p": {"electrons_per_atom": 4.9, "centre_eV": -2.93, "lower_mark_eV": -5.6, "upper_mark_eV": -1.2}}, "states_at_the_fermi_level_per_eV_per_atom": 0.12, "mean_states_per_eV_per_atom_in_ranges_from_the_fermi_level": {"−1.5 to 0 eV": 0.5, "−0.3 to 0 eV": 0.12, "0 to 0.3 eV": 0.1, "0 to 1.5 eV": 0.098}, "shares_at_the_fermi_level_percent": {"O 2p": 69, "Ni 3d": 18, "Fe 3d": 7, "Ac 5f": 1, "the rest": 4}, "states_at_the_fermi_level_per_eV_per_atom_of_its_element": {"Ni 3d": 0.14, "Fe 3d": 0.17, "Ac 6d": 0.002, "Ac 5f": 0.004, "O 2p": 0.14}}, "structure": {"cell": {"a": 5.545, "b": 5.547, "c": 7.857, "alpha": 90, "beta": 89.93, "gamma": 90}, "sites": [["Ni", "1a", 0, 0, 0], ["Ni", "1b", 0, 0, 0.5], ["Ni", "1e", 0.5, 0.5, 0], ["Fe", "1h", 0.5, 0.5, 0.5], ["Ac", "2i", 0, 0.4998, 0.2455], ["Ac", "2i", 0.5, 0.0001, 0.7545], ["O", "2i", -0.0001, 0.9913, 0.7516], ["O", "2i", 0.2415, 0.2587, 0.9959], ["O", "2i", 0.2416, 0.7353, 0.496], ["O", "2i", 0.2647, 0.2416, 0.5041], ["O", "2i", 0.2588, 0.7585, 0.004], ["O", "2i", 0.5, 0.5078, 0.7487]], "relaxed_in": "r²SCAN+U (U = 2.4 eV on Ni and 2.5 eV on Fe)", "starting_structure": "a guess, made by putting other elements into another crystal's structure, and relaxing or resizing it with learned potentials"}, "ground_state": {"method": "r²SCAN+U", "program": "our DFT code", "energy_above_hull_meV_per_atom": 0, "magnetic_order": "ferromagnetic"}, "notes_on_the_results": {"notes": ["Within 1.5 eV of the Fermi level the density of states, per eV and atom and averaged over about 0.1 eV, is highest (1.53) at −1.30 eV. It stays above half of that from −2.68 to −1.07 eV, which reaches beyond those 1.5 eV. Within 1.5 eV of the Fermi level it is lowest (0.047) at the upper end of that range.", "The remaining notes are on the crystal's structure and ground state.", "The crystal's structure is within 0.1 Å of space group P4/m.", "The electrons with a U may settle in several states, and this is the lowest that a search found in this cell.", "The crystal comes out as a metal with its U, which suits insulators: a U favours moments, and an order of charges or orbitals that would open a gap can be missed."]}, "run_times": {"this_property": ["Our DFT code, r²SCAN+U single point with density of states (20 atoms, 245 k-points, 1,296-point k-mesh for the density of states, spin-polarised): 4.2 min on 16 vCPUs (AMD EPYC)."]}}